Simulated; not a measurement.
{"formula": "C8H20Br2CoN4O4", "space_group": "P2_1/c", "property": "Bader charges", "method": {"name": "r²SCAN+rVV10, with Bader's analysis of the density", "program": "our DFT code", "known_error": "In our tests on over 100 crystals, our DFT code's and VASP's mean charges of an element differed by 0.01 e in the median, and by about 0.3 e at most, in perchlorates, where our DFT code's match a calculation with all the electrons."}, "notes": ["Sites are numbered by element in the order of the structure's list, and are given only where an element's atoms differ by 0.05 e or more.", "A Bader charge is not an oxidation state: in a salt it's usually smaller, and in an alloy it also counts how the atoms share the space.", "Our own script averages the atoms' charges, and gives any maximum of the density on a bond between two like atoms of a non-metal or metalloid to those atoms.", "The remaining notes are on the crystal's structure and ground state.", "Without a U, the gap in r²SCAN+rVV10 of a compound with moments on an open d shell can be several times too narrow.", "r²SCAN+rVV10 can choose the wrong magnetic order, or give one to a crystal that really has none."], "caution": "The crystal's structure or ground state is in some doubt; see the notes after the results.", "values": {"mean_charges_e": {"N": -0.74, "H": 0.18, "Co": 1.25, "C": 0.31, "O": -0.77, "Br": -0.66}, "charges_of_unlike_sites_e": {"H1": 0.59, "H2": 0.14, "H3": 0.06, "H4": 0.12, "H5": 0.07, "H6": 0.08, "H7": 0.6, "H8": 0.05, "H9": 0.04, "H10": 0.06, "C1": 0.65, "C2": 0.66, "C3": -0.02, "C4": -0.03}, "mean_basin_volumes_Å3": {"N": 12.3, "H": 5.6, "Co": 10.3, "C": 9.9, "O": 15.8, "Br": 37.9}}, "structure": {"cell": {"a": 7.534, "b": 11.943, "c": 8.761, "beta": 89.95}, "sites": [["N", "4e", 0.1144, 0.1637, 0.0097], ["N", "4e", 0.2118, 0.5645, 0.3675], ["H", "4e", 0.0568, 0.7031, 0.6356], ["H", "4e", 0.0773, 0.5843, 0.1743], ["H", "4e", 0.2855, 0.1366, 0.493], ["H", "4e", 0.3098, 0.1408, 0.1584], ["H", "4e", 0.3257, 0.6517, 0.0221], ["H", "4e", 0.1738, 0.1339, 0.6675], ["H", "4e", 0.3609, 0.5607, 0.5386], ["H", "4e", 0.4225, 0.7037, 0.1936], ["H", "4e", 0.4056, 0.1623, 0.6657], ["H", "4e", 0.4651, 0.5652, 0.137], ["Co", "2a", 0, 0, 0], ["C", "4e", 0.207, 0.5921, 0.2266], ["C", "4e", 0.2386, 0.2033, 0.0931], ["C", "4e", 0.281, 0.176, 0.6055], ["C", "4e", 0.3631, 0.6306, 0.1384], ["O", "4e", 0.0247, 0.2465, 0.9296], ["O", "4e", 0.381, 0.5722, 0.4288], ["Br", "4e", 0.1877, 0.562, 0.7456]], "relaxed_in": "r²SCAN+rVV10", "starting_structure": "a measured one from the Crystallography Open Database"}, "ground_state": {"method": "r²SCAN+rVV10", "program": "our DFT code", "energy_above_hull_meV_per_atom": 336, "magnetic_order": "antiferromagnetic", "kind_of_order_is_decided_in_this_method": false}, "notes_on_the_results": {"notes": ["The remaining notes are on the crystal's structure and ground state.", "The crystal's relaxation moved far from the starting structure.", "Its volume ends 7% smaller than in the measured structure from which it began. The calculation leaves out thermal and zero-point expansion.", "The magnetic order is undecided, since the lowest states are too close to rank with confidence. The spins lie 7.4 Å or more apart and hardly couple, so they would be paramagnetic at all but the lowest temperatures."]}, "run_times": {"this_property": ["Our DFT code, r²SCAN+rVV10 single point with Bader charges (78 atoms, 60 k-points, spin-polarised): 3.7 min on 16 vCPUs (AMD EPYC)."]}}